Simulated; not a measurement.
{"formula": "Nb2CoRh", "space_group": "P4/mmm", "property": "optical response and colour of a metal", "method": {"name": "r²SCAN", "program": "dft", "known_error": "In our tests on 21 metals, its reflectance near 633 nm missed the measured one by 4 percentage points in the median, but by 19 to 28 in copper, TiN and AuAl₂, and in an earlier test by 38 in VN."}, "notes": ["The spectrum is that of independent particles, without local fields or spin–orbit coupling. The free electrons' damping isn't calculated, but taken as 0.1 eV. The transitions between bands are smeared by 0.1 eV, and their lifetimes, which would smooth peaks and dips, are left out.", "A reflectance is a flat surface's at normal incidence, and the colour is that of its mirror reflection in daylight. They and ε are means over polarisations. The film is free-standing and has that mean ε, and the sunlight is AM1.5G. The sphere is far smaller than the wavelength, and a value for a range is a mean over photon energy.", "These are the figures of the magnetic order that is given, and can change much with that order. The plasma energy and colour can be far off if the moments are false.", "The lowest plasmon is taken as the first energy at which ε₁ rises through zero with an ε₂ under 2, or under 5 if that zero is sharp. The strongest peak of energy loss can lie far higher. Over 8 eV ε₁ often grazes zero, so the plasmon can be many eV wide, and another zero could have counted. Its energy hasn't been tested against measurement.", "The remaining notes are on the crystal's structure and ground state.", "r²SCAN puts the magnetic metals Cr, Fe and Co too low in energy beside many of their compounds, so one that has been made can seem unstable, most of all where that element is among its competing phases.", "r²SCAN can give a metal moments that are too large, or that the real one lacks, and can choose the wrong order."], "values": {"unscreened_plasma_energy_of_free_electrons_eV": 5.66, "least_unscreened_plasma_energy_over_polarisations_eV": 4.27, "polarisation_of_plasmon_and_onset": "across c", "lowest_plasmon_eV": 9.78, "interband_onset_eV": null, "reflectance_percent": {"450 nm": 56, "550 nm": 60, "633 nm": 63, "650 nm": 64}, "permittivity_at_633_nm": {"ε1": -5.1, "ε2": 32}, "interband_ε2": {"0.5 eV": 74, "0.75 eV": 47, "1 eV": 40, "1.25 eV": 34, "1.5 eV": 30, "2 eV": 30, "3 eV": 22, "5 eV": 14}, "plasmonic_quality_−ε1/ε2_at_633_nm": 0.16, "colour_CIELAB": {"L*": 82, "a*": 0, "b*": 4, "C*": 4}, "sunlight_absorbed_by_an_opaque_piece_percent": 35, "daylight_through_a_10_nm_film_percent": 16, "width_of_hyperbolic_range_eV": 0.0, "absorption_of_a_small_sphere_in_water_um2_per_um3": {"400 to 700 nm": 11, "700 to 1350 nm": 4.0}, "mean_interband_ε2_from_800_to_2500_nm": 42}, "structure": {"cell": {"a": 2.868, "c": 7.316}, "sites": [["Nb", "2g", 0, 0, 0.2381], ["Co", "1c", 0.5, 0.5, 0], ["Rh", "1d", 0.5, 0.5, 0.5]], "relaxed_in": "r²SCAN", "starting_structure": "a calculated one from the Alexandria database"}, "ground_state": {"method": "r²SCAN", "program": "dft", "energy_above_hull_meV_per_atom": 53, "magnetic_order": "antiferromagnetic"}, "notes_on_the_results": {"notes": ["The free electrons' plasma energy is 5.66 eV (6.2 across c and 4.3 along c). The plasmon is given for light polarised across c, where the crystal conducts best. That polarisation's ε₁ first rises through zero at 1.55 eV, but with an ε₂ of 30 that is too damped to count as a plasmon. The lowest zero that is sharp, or has little loss, is the plasmon at 9.78 eV.", "For light polarised across c, the ε₂ of the transitions between bands is already over 1 at 0.3 eV, the lowest energy that is looked at, so no onset is given. A clear window, in which it stays under 1 just above the plasmon, is looked for only where the plasmon lies under 5 eV.", "At 633 nm, depending on the polarisation, it reflects 62% across c and 66% along c, a contrast of 4 points.", "The absorption of a small sphere of it in water has no strong, clear peak between 0.5 and 5 eV, but rises to 37 μm² per μm³ by 5 eV. The sphere's plasmon needs ε₁ near −3.5 and a small ε₂.", "From 2.77 eV to 4.40 eV, ε₁ is negative for one polarisation and positive for another, and that is the widest of several such stretches. But to count as hyperbolic it has to be larger in size than ε₂ in both, and no such range is 0.05 eV wide. Within that stretch it comes nearest at 3.00 eV, where ε is −4.2 + 23i across c and 3.2 + 18i along c."]}, "run_times": {"this_property": ["r²SCAN single point with independent-particle optics (8 atoms, 720 k-points, 180-point k-mesh for the optics, 141 bands, k·p interpolation between the k-points, spin-polarised): 3.1 min on 4 vCPUs (Intel Xeon)."]}}